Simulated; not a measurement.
{"formula": "Ba3Au3Sn", "space_group": "C2/m", "property": "Bader charges", "method": {"name": "r²SCAN, with Bader's analysis of the density", "program": "our DFT code", "known_error": "In our tests on over 100 crystals, our DFT code's and VASP's mean charges of an element differed by 0.01 e in the median, and by about 0.3 e at most, in perchlorates, where our DFT code's match a calculation with all the electrons."}, "notes": ["Sites are numbered by element in the order of the structure's list, and are given only where an element's atoms differ by 0.05 e or more.", "A Bader charge is not an oxidation state: in a salt it's usually smaller, and in an alloy it also counts how the atoms share the space.", "Our own script averages the atoms' charges, and gives any maximum of the density on a bond between two like atoms of a non-metal or metalloid to those atoms.", "Electrons between the atoms, as in an electride, count as an atom's unless the density has a maximum there.", "The values leave out spin–orbit coupling."], "values": {"mean_charges_e": {"Ba": 1.23, "Au": -1.17, "Sn": -0.18}, "charges_of_unlike_sites_e": {"Au1": -1.11, "Au2": -1.19, "Au3": -1.22}, "mean_basin_volumes_Å3": {"Ba": 30.0, "Au": 35.8, "Sn": 30.2}}, "structure": {"cell": {"a": 12.459, "b": 4.605, "c": 16.674, "beta": 107.92}, "sites": [["Ba", "4i", 0.0198, 0, 0.3807], ["Ba", "4i", 0.1061, 0, 0.9252], ["Ba", "4i", 0.2296, 0, 0.2338], ["Au", "4i", 0.3732, 0, 0.4625], ["Au", "4i", 0.3918, 0, 0.9224], ["Au", "4i", 0.4899, 0, 0.7788], ["Sn", "4i", 0.2517, 0, 0.5846]], "relaxed_in": "r²SCAN", "starting_structure": "a calculated one from the Alexandria database"}, "ground_state": {"method": "r²SCAN", "program": "our DFT code", "energy_above_hull_meV_per_atom": 74, "magnetic_order": "none"}, "run_times": {"this_property": ["Our DFT code, r²SCAN single point with Bader charges (14 atoms, 225 k-points): 23 s on 16 vCPUs (AMD EPYC)."]}}